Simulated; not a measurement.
{"formula": "La2Ni16In", "space_group": "R3m", "property": "magnetic ground state among collinear orders", "method": {"name": "r²SCAN", "program": "dft", "known_error": "On metals of V to Ni other than oxides and halides in our tests, it told rightly whether a magnet has a net moment or is an antiferromagnet in 82 of 96, made strong magnets' net moments 14% too large on average, and gave moments to 13 of 22 that have no magnetic order. Its competing phases and elements may have used any of our builds. Put on one zero, their energies agreed within 0.13 meV per atom in nine of ten, but about one magnetic run in fifty ended in another state."}, "notes": ["The moments are spins alone, and a site's is that within a sphere whose radius is about 0.4 of its atom's shortest bond.", "A label such as La1 counts that element's sites, in the structure's order.", "Moments that are too large can reverse the polarisation's sign, as they do in iron.", "In our tests r²SCAN made most magnetic metals' net moments too large, a few by over half. A weak moment can be several times too large, and even a large one may not be real."], "caution": "Some of these results are doubtful; see the notes after them.", "structure": {"cell": {"a": 8.417, "c": 12.215}, "sites": [["La", "3a", 0, 0, 0], ["La", "3a", 0, 0, 0.3075], ["Ni", "3a", 0, 0, 0.5382], ["Ni", "9b", 0.164, 0.836, 0.4833], ["Ni", "9b", 0.1665, 0.8335, 0.8261], ["Ni", "9b", 0.169, 0.831, 0.141], ["Ni", "18c", -0.0002, 0.2967, 0.6482], ["In", "3a", 0, 0, 0.7389]], "relaxed_in": "r²SCAN", "starting_structure": "a calculated one from the Alexandria database"}, "values": {"magnetic_order": "ferromagnetic", "kind_of_order_is_decided_in_this_method": true, "net_moment_μB_per_formula_unit": 6.33, "magnetisation_T": 0.3, "site_moments_μB": {"La1": -0.09, "La2": -0.08, "Ni1": 0.35, "Ni2": 0.5, "Ni3": 0.46, "Ni4": 0.51, "Ni5": 0.49}, "spin_polarisation_at_fermi_level_percent": -61, "list_of_orders": [{"order": "parallel spins", "energy_meV_per_magnetic_atom": 0}, {"order": "spins opposed in none of the Ni2–Ni5 pairs at 2.43 Å and 1/3 of the Ni4–Ni5 pairs at 2.48 Å (0.2 to 0.5 μB on only 7/8 of the Ni)", "energy_meV_per_magnetic_atom": 19.0}, {"order": "spins opposed in all of the Ni2–Ni5 pairs at 2.43 Å and none of the Ni4–Ni5 pairs at 2.48 Å (0.4 μB on Ni)", "energy_meV_per_magnetic_atom": 24}]}, "ground_state": {"method": "r²SCAN", "program": "dft", "energy_above_hull_meV_per_atom": 41}, "notes_on_the_results": {"notes": ["By their coarse meshes of k-points, the list's energies can be several meV off.", "The polarisation is averaged over about 0.1 eV, and is negative since it favours the minority spin.", "This is the lowest state found from 29 collinear starts. The list's distances and energies, per Ni, are from rougher runs with fewer k-points, on the structure relaxed from parallel spins. With the two compared states relaxed and with the full k-points, the best other state lies 18.9 meV per Ni higher. The list leaves out the state without moments, which lies at +29."]}}